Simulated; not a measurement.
{"formula": "Ca3Ag4Al2", "space_group": "C2/m", "property": "orbital make-up of the electronic states", "method": {"name": "r²SCAN, with Löwdin's projections of the states", "program": "our DFT code", "known_error": "In our tests on 61 crystals, our DFT code and VASP agreed within 0.05 eV on a centre and 1 point on a share nine times in ten, but another choice of orbitals often changes a share by 10 to 60% of itself, and typically moves a centre by 0.1 eV, or by 0.3 for an early metal's d and 0.7 for a metal's p."}, "notes": ["Our DFT code projects the states on free atoms' orbitals, made orthogonal by Löwdin's method, and our own script averages over energy, so counts and shares are approximate.", "A shell's centre is the mean energy of the middle 80% of its filled states, over all its element's atoms, and its marks are the means around their 10% and 90% points. Its count includes its share of the bonds, so a formally empty shell has one too.", "Energies are from the Fermi level, and states are counted down to −12 eV, or −17 for Al 3p. A shell may have gaps between its marks, so its centre is a mean and needn't be a level. Weight in a distant band can pull a mark far out, and the centre too.", "Densities of states are of both spins, and are converged to about 5%, except beside narrow peaks and in dips. Those at the Fermi level are averaged over about 0.1 eV, so beside a steep edge they take in its tail.", "The rest of the states lies in shells that aren't named, such as most elements' outer s, or in no orbital, as between the atoms. Most metals' empty p shells aren't projected on, so their neighbours' counts and shares take in part of that weight.", "The empty d shell of Ca is projected on for the shares, and not for the counts.", "The d shell of Ca is wide enough to take in part of the neighbours' states, so its weight at the Fermi level can be too high."], "values": {"filled_shells": {"Ag 4d": {"electrons_per_atom": 9.8, "centre_eV": -5.19, "lower_mark_eV": -5.8, "upper_mark_eV": -4.5}, "Al 3p": {"electrons_per_atom": 2.9, "centre_eV": -2.09, "lower_mark_eV": -5.4, "upper_mark_eV": -0.2}}, "states_at_the_fermi_level_per_eV_per_atom": 0.51, "mean_states_per_eV_per_atom_in_ranges_from_the_fermi_level": {"−1.5 to 0 eV": 0.42, "−0.3 to 0 eV": 0.52, "0 to 0.3 eV": 0.47, "0 to 1.5 eV": 0.47}, "shares_at_the_fermi_level_percent": {"Al 3p": 38, "Ca 3d": 30, "Ag 4d": 4, "the rest": 28}, "states_at_the_fermi_level_per_eV_per_atom_of_its_element": {"Ca 3d": 0.46, "Ag 4d": 0.049, "Al 3p": 0.88}}, "structure": {"cell": {"a": 11.051, "b": 4.636, "c": 8.803, "beta": 113.3}, "sites": [["Ca", "2a", 0, 0, 0], ["Ca", "4i", 0.3628, 0, 0.3077], ["Ag", "4i", 0.0919, 0, 0.4161], ["Ag", "4i", 0.2744, 0, 0.9235], ["Al", "4i", 0.3369, 0, 0.664]], "relaxed_in": "r²SCAN", "starting_structure": "a calculated one from the Alexandria database"}, "ground_state": {"method": "r²SCAN", "program": "our DFT code", "energy_above_hull_meV_per_atom": 37, "magnetic_order": "none"}, "notes_on_the_results": {"notes": ["Within 1.5 eV of the Fermi level the density of states, per eV and atom and averaged over about 0.1 eV, is highest (0.56) at +0.60 eV. Within 1.5 eV of the Fermi level it is lowest (0.28) at the lower end of that range."]}, "run_times": {"this_property": ["Our DFT code, r²SCAN single point with density of states, 2 runs (9 atoms, 9×9×9 k-mesh, 16×16×16 k-mesh for the density of states): 65 to 68 s each on 16 vCPUs (AMD EPYC).", "Of these, the runs added for the analysis of the shells (methods run: r²SCAN) used 18 vCPU-minutes.", "Of these, the runs added for the analysis of the Fermi level (methods run: r²SCAN) used 17 vCPU-minutes.", "A calculation may also rest on runs that weren't added for it."]}}